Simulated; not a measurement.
{"formula": "La6P2NSe3", "space_group": "C2/m", "property": "plasma frequency and Fermi velocity", "method": {"name": "r²SCAN+rVV10", "program": "The DFT code and BoltzTraP2 26.3.1", "known_error": "In our tests on 28 metals, its plasma frequencies missed the measured ones by 13% in the median and were mostly too high, most of all in the magnets Fe and FeSn, at 1.7 and 2.6 times the measured."}, "notes": ["BoltzTraP2 interpolated the bands from 553 irreducible k-points. The sums over the Fermi surface are at 300 K, without spin–orbit coupling. The plasma frequency is Drude's, unscreened. All electrons are taken to have one mean free path λ, which isn't calculated. Correlations that make electrons heavier are left out."], "values": {"plasma_frequency_eV": 3.45, "rms_fermi_velocity_1e5_m_per_s": 5.48, "resistivity_times_mean_free_path_1e-16_ohm_m2": 23.5, "lowest_plasma_frequency_eV": 3.04, "highest_plasma_frequency_eV": 3.68, "resistivity_times_mean_free_path_along_best_axis_1e-16_ohm_m2": 21.3, "resistivity_times_mean_free_path_along_worst_axis_1e-16_ohm_m2": 29.3}, "structure": {"cell": {"a": 7.209, "b": 12.465, "c": 7.397, "beta": 108.99}, "sites": [["La", "4i", 0.2381, 0, 0.7756], ["La", "8j", 0.2299, 0.1563, 0.2214], ["P", "4g", 0, 0.334, 0], ["N", "2a", 0, 0, 0], ["Se", "2d", 0, 0.5, 0.5], ["Se", "4h", 0, 0.1731, 0.5]], "relaxed_in": "r²SCAN+rVV10", "starting_structure": "a calculated one from the Alexandria database"}, "ground_state": {"method": "r²SCAN+rVV10", "program": "dft", "energy_above_hull_meV_per_atom": 46, "magnetic_order": "none"}, "notes_on_the_results": {"notes": ["The plasma frequency is 3.68 eV along a, 3.61 along b and 3.04 normal to the ab plane, with a root mean square of 3.45. On their own k-mesh, these sums have 0.40 states per eV and atom at the Fermi level.", "The resistivity times λ is 21.3 × 10⁻¹⁶ Ω m² along b, 21.4 along a and 29.3 normal to the ab plane, with a harmonic mean of 23.5."]}, "run_times": {"this_property": ["r²SCAN+rVV10 single point with band energies, 5 runs (12 atoms, 160 k-points): from 17 s (bands at 77 k-points) to 34 s (bands at 320 k-points) on 16 vCPUs (AMD EPYC), summing to 2.3 min.", "BoltzTraP2, band interpolation and Boltzmann transport, 3 runs (12 atoms, 5 bands): from 3 s (77 irreducible k-points) to 4 s (553 irreducible k-points) on 4 vCPUs (AMD EPYC), summing to 10 s.", "Together these used 37 vCPU-minutes."]}}